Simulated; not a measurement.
{"formula": "RuSi", "space_group": "P2_13", "property": "barrier to an atom's migration", "of": {"atom": "Ru", "mechanism": "interstitial", "path": "the easiest"}, "method": {"name": "r²SCAN in a supercell, on paths from nudged elastic bands in the learned potential PET-OMat", "program": "The DFT code, with UPET 0.3.1 and ASE 3.30 for the paths", "known_error": "For insulators' own interstitials we have compared only four barriers with measurements, and plain r²SCAN was 0.2 to 0.4 eV too low for F in three fluorites, and 0.06 for Ag in AgBr; the highest of those barriers is about 1.0 eV."}, "notes": ["The barrier is the least energy, above the lowest form of one isolated interstitial, at which the hops that were found join into an endless path. The energy to make the interstitial, its binding to other defects, and zero-point motion are left out.", "Each energy has its own size correction, for the strain between the defect and its periodic copies, which the potential finds in a cell of 256 atoms.", "Within one search, any second potential only recalculates the energies, with no atom moved, and its figures aren't given here.", "The search follows a limited number of forms and hops, and can miss a lower path.", "Fixed settings of the search for hops, unless a run says otherwise: BFGS relaxes the defect's forms to 0.015 eV/Å or for 150 steps, whichever comes first. A band starts with 5 to 9 images between its ends, and has springs of 1 eV/Å² and the improved tangent. FIRE moves it to 0.3 eV/Å or for 25 steps, and then, with its top image climbing and looser limits for the others, to 0.04 eV/Å or for 80 steps. A band that passes a resting place is split there. A top image that hasn't settled is then moved on its own, by BFGS. A hop is given up if its ends relax to other places, if over 0.12 eV/Å is left on its top image, or if an atom jumps over 2.2 Å between images. In a larger cell BFGS relaxes each form and saddle to 0.01 eV/Å or for 110 steps, with a saddle kept from moving along its band. Any band still running 120 minutes into the search is stopped, and so is any relaxation at 180 minutes.", "Fixed settings of DFT's correction of a hop: it takes up to 10 quasi-Newton steps, which start from the potential's force constants and move no atom over 0.2 Å. They end once the next is predicted to change the energy by under 0.02 eV, or 0.06 after the last that is allowed, and that change is added. A saddle whose first forces reach 0.15 eV/Å (rms) is also tested by a step off it, if any step is left.", "The remaining notes are on the crystal's structure and ground state.", "In an intermetallic compound, boride, carbide or silicide of a transition metal, the gap in r²SCAN can be too wide as well as too narrow."], "caution": "Some of these results are doubtful; see the notes after them.", "values": {"barrier_eV": 1.01, "path_crosses_the_crystal": "in all three directions", "hops_calculated_in_DFT": [{"between": "two like interstitial sites", "length_Å": 2.87, "direction": "along ⟨211⟩", "saddle_above_the_lowest_form_eV": 1.01}], "neighbours_of_the_moving_atom": {"at_the_limiting_saddle": "3 Si at 2.17 to 2.41 Å and 5 Ru at 2.39 to 2.72 Å", "nearest_other_atom_there": "Si at 2.65 Å"}, "size_correction_in_the_barrier_eV": 0.0, "by_the_learned_potential_alone": {"barrier_eV": 1.13, "energies_along_the_limiting_hop_without_size_correction_eV": [0.0, 0.15, 0.59, 0.97, 0.84, 0.92, 1.13, 0.4, 0.01], "limiting_hop_bows_by_Å": 0.4}}, "structure": {"cell": {"a": 4.705}, "sites": [["Ru", "4a", 0.1205, 0.1205, 0.1205], ["Si", "4a", 0.4123, 0.4123, 0.4123]], "relaxed_in": "r²SCAN", "starting_structure": "a calculated one from the Materials Project"}, "ground_state": {"method": "r²SCAN", "program": "dft", "energy_above_hull_meV_per_atom": 0, "magnetic_order": "none"}, "notes_on_the_results": {"notes": ["The supercell has 64 atoms and repeats every 9.4 Å, with the crystal's lattice held. The supercell is neutral, but its interstitial may pass charge to the crystal's bands, and a real one may be charged. PET-MAD was tried first, but didn't reach the saddle of a hop that might decide the barrier.", "The potential's own values, the hops' lengths and the size corrections come from structures that the learned potential PET-OMat relaxed and DFT didn't. The potential was trained on PBE.", "As the potential relaxes it, without DFT, the interstitial is at (0.13, 0.37, 0.63), with 3 Si at 2.18 Å and 4 Ru at 2.32 to 2.63 Å.", "In the potential, and before any correction for the cell's size, the limiting hop has a resting place on the way, 0.29 eV below the saddle.", "The supercell's net moment is 2.4 μB with the interstitial at rest, and 1.2 at the saddle. Each was started from one pattern of spins, and other states of the spins or orbitals, which weren't searched, could shift the barrier.", "On the potential's interstitial and saddle, r²SCAN found forces of 0.26 eV/Å (rms). Relaxing them in r²SCAN moved atoms by up to 0.14 Å. That took 2 steps for the interstitial and 4 steps for the saddle.", "The limiting hop has another hump, at 0.97 eV in the potential, which DFT didn't calculate, so the barrier may be higher."]}, "run_times": {"this_property": ["The learned potential PET-MAD, relaxations and nudged elastic bands for an interstitial's hops (65 atoms, minima and saddles relaxed again with 257 atoms): 8.4 min on 16 vCPUs (AMD EPYC).", "The learned potential PET-OMat, relaxations and nudged elastic bands for an interstitial's hops (65 atoms, at least 2 paths, minima and saddles relaxed again with 257 atoms): 8.2 min on 16 vCPUs (Intel Xeon).", "The learned potential PET-OMat, finite-difference Hessian to precondition DFT's steps, 2 runs (65 atoms): 58 to 77 s each on 4 vCPUs (AMD EPYC).", "r²SCAN single point, 3 runs (65 atoms, 4 k-points, spin-polarised): 2.1 to 2.9 min each on 4 vCPUs (AMD EPYC), summing to 7.3 min.", "r²SCAN single point, 6 runs (65 atoms, 4 k-points, spin-polarised): 29 s to 2.6 min each on 16 vCPUs, summing to 6.9 min.", "Together these used 6.9 vCPU-hours."]}}